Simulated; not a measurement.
{"formula": "Pd4Ga3Ge", "space_group": "R3", "property": "relaxed structure and formation energy", "method": {"name": "r²SCAN", "program": "dft", "known_error": "On alloys and other crystals with few anions or none in our tests, it missed measured formation enthalpies by 0.05 eV per atom and volumes by 1.5% on average. Its competing phases and elements may have used any of our builds. Put on one zero, their energies agreed within 0.13 meV per atom in nine of ten, but about one magnetic run in fifty ended in another state."}, "notes": ["A learned potential took the relaxation's first steps, and DFT finished it. No distortion of lower symmetry was looked for, except any that an order of spins or orbitals brings, so the crystal may be unstable against one.", "The hull is built from a list of measured and predicted phases of these elements, in the same method. Most of those were relaxed by a learned potential and then loosely by DFT, which in a few left the potential's cell as it was.", "In our tests the cohesive energies of 22 transition metals missed by 0.4 eV per atom on average, and a compound carries its elements' errors in proportion.", "The states at the Fermi level are averaged over about 0.1 eV.", "A label such as Pd1 counts that element's sites, in the structure's order.", "The formation energy is relative to fcc Pd (ferromagnetic in r²SCAN, unlike the real metal; the moments lower that metal by about 10 meV per Pd atom), α-Ga and diamond Ge.", "Our list of phases has no other structure of this formula, so none was compared."], "values": {"formation_energy_eV_per_atom": -0.581, "energy_above_hull_meV_per_atom": 16, "cohesive_energy_eV_per_atom": 4.18, "band_gap_eV": 0.0, "states_at_fermi_level_per_eV_per_atom": 0.2, "unenhanced_sommerfeld_coefficient_mJ_per_K2_per_mol_of_atoms": 0.47, "density_g_per_cm3": 9.85, "volume_Å3_per_atom": 14.91, "magnetic_order": "none", "dimensions_of_bonding": 3, "is_polar": true, "nearest_neighbours_Å": {"Pd–Ge": 2.53, "Pd–Ga": 2.55}, "neighbours": {"Pd1": "1 Ge at 2.53 Å, 6 Ga (3 at 2.60 and 3 at 2.71 Å) and 6 Pd (3 at 3.01 and 3 at 3.04 Å)", "Pd2": "5 Ga at 2.55 to 2.75 Å, 2 Ge at 2.56 and 2.74 Å and 6 Pd (3 at 3.01, 2 at 3.02 and 1 at 3.04 Å)", "Ga": "7 Pd at 2.55 to 2.75 Å, 4 Ga (2 at 3.00 and 2 at 3.06 Å) and 2 Ge at 3.07 Å", "Ge": "7 Pd (1 at 2.53, 3 at 2.56 and 3 at 2.74 Å) and 6 Ga at 3.07 Å"}, "lowest_mixture_of_other_formulas": [{"formula": "PdGa", "space_group": "P2_13", "share_of_atoms": 0.75, "formation_energy_eV_per_atom": -0.656, "structure_is_from": "the Materials Project"}, {"formula": "PdGe", "space_group": "Pnma", "share_of_atoms": 0.25, "formation_energy_eV_per_atom": -0.418, "structure_is_from": "the Materials Project"}], "energy_above_that_mixture_meV_per_atom": 16}, "structure": {"cell": {"a": 6.979, "c": 8.484}, "sites": [["Pd", "3a", 0, 0, 0], ["Pd", "9b", 0.022, 0.2596, 0.4814], ["Ga", "9b", 0.1097, 0.7103, 0.9124], ["Ge", "3a", 0, 0, 0.7023]], "relaxed_in": "r²SCAN", "before_relaxation": {"source": "a calculated one, made by putting other elements into a structure from the Materials Project or the Crystallography Open Database and relaxing it with the learned potential PET-OMat", "space_group": "R3", "cell": {"a": 7.077, "c": 8.543}, "sites": [["Pd", "3a", 0, 0, 0], ["Pd", "9b", 0.0209, 0.26, 0.48], ["Ga", "9b", 0.107, 0.7098, 0.9114], ["Ge", "3a", 0, 0, 0.7013]]}}, "notes_on_the_results": {"notes": ["No lower state came from starting with parallel spins."]}, "run_times": {"relaxation_and_ground_state": ["The learned potential PET-MAD, first guess at the structure, which DFT may not use (8 atoms): 15 s on 4 vCPUs (AMD EPYC).", "r²SCAN single point, 5 runs (8 atoms): from 8 s (250 k-points, light settings) to 35 s (250 k-points, spin-polarised, light settings) on 4 vCPUs (Intel Xeon), summing to 1.8 min.", "r²SCAN relaxation (8 atoms, 324 k-points, 5 steps): 30 s on 4 vCPUs (Intel Xeon 6975P-C).", "r²SCAN single point with band energies (8 atoms, 432 k-points, bands at 342 k-points): 85 s on 4 vCPUs (Intel Xeon Platinum 8488C).", "Together these used 16 vCPU-minutes."]}}